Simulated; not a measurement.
{"formula": "Sr2TaN3", "space_group": "Cmc2_1", "property": "point defect", "of": {"defect": "Sr vacancy"}, "method": {"name": "r²SCAN supercell at one k-point, searched from several starting structures in PBEsol, corrected for its size, and set against HSE06's band edges", "program": "VASP 6.6.1, with our DFT code for the band edges and the permittivity, and pydefect 0.10.1 for the correction"}, "notes": ["Charges from +4 to −2 were calculated, in a supercell of 72 atoms whose images lie 11.2 Å apart. There, at one mean-value k-point, away from Γ, VASP relaxed 29 defect structures with PBEsol, and then, with r²SCAN, the best at each charge that the defect held. A relaxation stops, often at its first step in the second functional, once it is predicted to gain under 4 meV more in the first or 8 meV in the second, and that gain is counted. One that runs out of steps may have up to 50 meV left. The size correction (after Kumagai and Oba) uses a static permittivity of 9.3 to 12.9 by axis.", "The remaining notes are on the crystal's structure and ground state.", "The gap in r²SCAN is typically 20 to 30% too narrow, by our tests."], "caution": "Some of these results are doubtful; see the notes after them.", "structure": {"cell": {"a": 11.783, "b": 6.869, "c": 5.579}, "sites": [["Sr", "8b", 0.1612, 0.1703, 0], ["Ta", "4a", 0, 0.345, 0.4732], ["N", "4a", 0, 0.3933, 0.1271], ["N", "8b", 0.1366, 0.198, 0.5318]], "relaxed_in": "r²SCAN", "starting_structure": "a guess, made by putting other elements into another crystal's structure, and relaxing or resizing it with learned potentials"}, "values": {"stable_charges": null, "transition_levels": null, "formation_energy_with_fermi_level_at_valence_band_top_eV": null, "formation_energy_with_fermi_level_in_mid_gap_eV": null}, "ground_state": {"method": "r²SCAN", "program": "our DFT code", "energy_above_hull_meV_per_atom": 0, "magnetic_order": "none"}, "notes_on_the_results": {"notes": ["The band edges are HSE06's, by our DFT code, 3.3 eV apart. Aligned by the mean electrostatic potential, HSE06's valence-band top lies 0.49 eV below r²SCAN's, and its conduction-band bottom 0.10 eV above r²SCAN's, whose gap is 2.69 eV with the supercell's settings. These values leave out spin–orbit coupling, which hardly changes the ground state's gap. Unless it is said below, a deep level stays put while those edges move, so its depth changes by that edge's shift.", "The defect's levels aren't settled, since at a charge of +2, 0 and −1 the whole cell rearranged. Started from the same rearrangement, the perfect supercell gains nothing that matters in PBEsol, so the rearrangement is the defect's own, and reaches too far for this cell.", "The study goes on without counting those runs of the defect, so none of the numbers below is settled. That leaves no calculated state at a charge of +2 and 0, though one there may be stable. It may lie far lower, so any formation energy below may be far too high, and any charge beyond those that were calculated is a guess. As the Fermi level rises through the gap, the defect's charge goes from 0 to −1, then −2. (0/−1) isn't settled: at a charge of 0, a state that holds its hole may be missing. (−1/−2) lies 1.11 eV above the valence-band top and 2.17 eV below the conduction-band bottom: its hole traps itself on and around one N (one with 3 Sr and 1 Ta neighbours). That comes from the closed shell's own orbital, counted from the band edge, which avoids the self-interaction that spreads such a carrier. This level moves with that edge, so HSE06's shift is no part of its depth. It isn't known whether the defect can turn positive.", "At a charge of −2, its 5 nearest N (at first 2.54 to 2.99 Å away) move by up to 0.6 Å outwards. At a charge of −1 the defect has the trapped hole. 46% of its orbital is on one N, with 32% on another N nearby. The first N's bond to Ta, of 1.89 Å, lengthens by 0.02 Å, and its 3 bonds to Sr, of 2.49 to 2.85 Å, lengthen by between 0.06 and 0.11 Å.", "Formation energy, not settled: 2.59 eV with the Fermi level in mid-gap (4.53 eV or less at the valence-band top and −0.70 eV at the conduction-band bottom), under the conditions of growth that favour the defect most, with a chemical potential, counted from the element at 0 K, of −1.69 eV for Sr, in equilibrium with N₂ gas at 1000 K and 1 bar and solid SrTa₂N₄ from Alexandria. Under the conditions that favour it least, it costs 1.69 eV more. Where the energy is below zero, the defect would form until it had moved the Fermi level.", "At a charge of −1 the defect can capture an electron from the conduction-band bottom, which frees 2.17 eV. Its luminescence isn't settled, since its levels aren't, so these numbers are only for information. The atoms then move, by 7.0 amu^½ Å in mass-weighted distance, and give 0.40 eV to phonons, so the emission peaks at 1.77 eV. Of that relaxation, 0.19 eV is the correction for the cell's size, mostly for the ions' polarisation beyond it. The motion and its forces are only those within the cell. By the forces that set off that motion, the phonons' mean energy is 61 meV, and so the Huang–Rhys factor is 6.6. That makes the band 0.37 eV wide at half its height in the cold, and 0.40 eV at 300 K. The two states' parabolas cross 2.0 eV up, which is the classical barrier to capture without light. Any error in HSE06's gap passes into these energies.", "At a charge of +4 and +2 at least one starting structure didn't settle, or rearranged the whole cell, and is left out. At a charge of 0 or above, the vacancy's holes can bond the anions around it in many ways. So further starting structures brought those anions together, or moved one towards the empty site. The most promising new structures, if any, were also relaxed in r²SCAN, and count where it finds them clearly lower. A still lower one isn't ruled out.", "These further numbers aren't settled. States at a charge of +2, 0 and −1 aren't counted, since the whole cell rearranged. If they are counted, then by r²SCAN's own states, at +3, +2, +1, 0, −1 and −2, without the trapped one, (0/−1) lies 1.35 eV inside the valence band, (+2/−1) lies 0.16 eV above the valence-band top, (−1/−2) lies 1.03 eV above the valence-band top and the uncounted state at a charge of 0 misses being stable by 1.51 eV."], "on_the_method": {"known_error": "This sort of defect wasn't checked systematically, but donors' levels deeper than 0.1 eV were 0.4 eV from measured ones on average, and anion vacancies' 0.6 eV; formation energies were 0.5 eV off for Schottky and Frenkel pairs, nearly all in halides, and a like calculation of neutral oxygen vacancies was 0.8 eV off."}}, "run_times": {"this_property": ["Our DFT code, r²SCAN single point (12 atoms, 48 k-points): 14 s on 4 vCPUs (Intel Xeon).", "Our DFT code, HSE06 single point (12 atoms, 48 k-points): 53 s on 16 vCPUs (Intel Xeon).", "Our DFT code, r²SCAN single point with band energies (12 atoms, 90 k-points, bands at 4 k-points): 20 s on 4 vCPUs (Intel Xeon).", "Our DFT code, r²SCAN DFPT Γ-point phonons, permittivity and Born charges with their ground state (12 atoms, 72 k-points, further k-points of its own for the field's response): 28 s on 16 vCPUs (AMD EPYC).", "pydefect, finite-size charge corrections, 33 runs: 1 to 8 s each on 4 vCPUs, summing to 82 s.", "Its runs, timed or not, include those on the perfect crystal, and any on an element, but not those behind its hull of competing phases."]}}